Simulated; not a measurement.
{"film": "TiN", "face": "TiN(100)", "precursor": "TiI4", "co_reactants": ["H2", "NH3"], "about": "A calculated cycle of thermal atomic layer deposition (ALD), in growth on one face of the film itself, so it says nothing of nucleation on another material. Its values are calculated, and use a measurement only where they say so. The precursor and the process may never have been tried, and volatility wasn't calculated. * marks an adsorbed species, (g) a gas and (s) a solid. Formulas show which atoms are joined, and no multiple bonds.", "caveat": "In rev-vdW-DF2's tests of this slab with Cl, CO and an adatom, a finer k-mesh than the energies' moved an energy of adsorption by up to 0.03 eV (1.4%), a wider cell (where the site was the same) by 0.010 eV (0.5%), and more held layers by 0.12 eV (6.2%), where the percentages are of those energies' mean size. Its low work function can bring the program's warning of density in the vacuum, but 7.5 Å more vacuum moved the energies of NH₃, NH₂ and Br by under 0.001 eV (0.1% of their binding). Vibrations are taken on a rigid slab, so by the reduced mass the stretch of a bond to one of its N, other than H's, can be a quarter or more too low.", "series": ["Thermal ALD on TiN(100) with H2 and then NH3, in which the metal's precursor changes", "Thermal ALD on TiN(100) from TiI4, in which the co-reactant changes", "Thermal ALD from TiI4 and H2 and then NH3, in which the film or its face changes"], "conditions": "TiI4 at 10 Pa for 2 s, then H2 at 100 Pa for 10 s, then NH3 at 100 Pa for 10 s, each followed by 5 s in vacuum.", "method": {"slab": "The slab was cut from the crystal at rev-vdW-DF2's lattice (a = 4.230 Å), and is 6.4 Å thick, with its lowest 50% of atoms held and N and Ti outermost. In rev-vdW-DF2 it had the lowest surface energy of 6 endings with the film's own formula, of 6 low-index faces that aren't polar, each in its smallest cell.", "dft": "Plane-wave PAW DFT in our DFT code. Each adsorbed fragment and each step was calculated alone on a slab about 11 to 14 Å wide. Learned potentials proposed poses and paths, and rev-vdW-DF2 gave the structures and the adsorbates' harmonic vibrations. r²SCAN+rVV10, optB88-vdW and RPBE are single points on those. optB88-vdW is close kin to rev-vdW-DF2, so their agreement shows little. RPBE has no dispersion, and can leave a molecule unbound on those structures, which acts as a false barrier to its landing, so its kinetics means little for bulky precursors.", "network": "The steps were listed by rule: the loss of each ligand, the scissions of small fragments, chosen transfers of H and of ligands, and the ways to volatile products. A step outside that list may be faster. A metal complex or silane that any of our cycles doses is taken only in the pose in which it lands, even where a step makes it on the face. Some have a form that is lower by 0.2 to about 2 eV, so such a step can be far too slow. On a nitride the metal can also take one NH3, or a fragment of it, which may have fewer H as ligands leave. It keeps that while its other ligands leave in one assumed order. The metal and its N then join a nitride as at a kink, bare or with one adsorbed O, or in the further run with one halogen, and nitrides can grow in every run. No N bridges two adsorbed metal atoms, and the slab's own N can be bonded to, but leaves only by way of the solid. An amine or a hydrazine gives the metal N only by breaking on the face. For crowding, species with only N, H and the metal count as a co-reactant's, whichever reactant brought their N.", "rates": "Harmonic transition-state theory, on the adsorbates' own modes less a saddle's lowest, with those under 50 cm⁻¹ raised to that, and ideal gases with their full entropy. There's no tunnelling, and equivalent paths count once. Diffusion and a molecule's landing in its adsorbed state are assumed to have no barrier. An atom joins or leaves a solid, with no barrier, as a bare adatom. On a flat face a lone one usually lies well above the solid, so the last ligand may leave more easily at a real step or island. A metal atom can also do so with one of the face's O, as at a kink, and in a further run with one halogen. Either can give etching, which may or may not be real. Where DFT's layers of a compound film's own elements, or of Al or Zn, gather into islands, atoms also pass straight between those and the solids, which can speed etching as well as growth, though a step's values are a lone adatom's. Other atoms first have to leave theirs.", "simulation": "Our own mean-field rate equations, with 15 sites a nm² and nothing fitted to measurements, ran from the clean face for up to 100 cycles. Residues can go on building up for thousands, so even a growth that isn't marked as still changing may later fall, or stop. By-products never return, one with a metal, Si or B but no C or H leaves no faster than its vapour pressure in that functional allows (where it isn't also a reactant, and the calculated solids and 100 Pa of O2 can make it up; RPBE's is often many powers of ten above the others', and can give false etching), and the face keeps its structure. In a cycle, residues stay on top and block the face, and a solid that their chemical potentials favour is only noted. The precursor was also run by itself, on the steps that all its cycles on this face share, and once more with its metal's carbides, nitrides, oxides and phosphides free to grow and one atomic layer of the film within reach. Any carbon of its own can also become graphite, with no barrier, in a third such run, and in no other. In those three its own O, and its N except on a nitride, are crowded as its other fragments are. No other solid has a surface of its own, so the model can miss the growth of an oxide that ends a real window. The cycles ended sooner only where they repeated exactly, or were very slow to integrate. Any others are marked as still changing if their deposit varied by over 5% plus 0.005 atoms a nm² in the last 30, unless they swing. A swing's mean can depend on the time steps. The metal and each calculated compound of the film's two elements can grow, with no barrier to nucleation or to mixing, though a bare metal atom reaches a compound only through its pure solid, and one atomic layer of the earlier film can react in each cycle, or in the whole of a reactant's run by itself. Many windows rest on that depth. Bare foreign adatoms that are under 1e-20 a site name no solid, unless the face also holds islands of them, or bare carbon chains. A gas whose solids weren't calculated is assumed to have another halide's vapour pressure: TiI3 takes TiBr3's. In rev-vdW-DF2 at 300 °C, 37 pairs of one metal's like chlorides, bromides and iodides, of which at least one was under 100 Pa, differed by a mean 0.8 powers of ten (6% of the free energy of vaporisation), and Mo's and Rh's fluorides by up to 4.", "crowding": "A fragment's binding weakens as in DFT's layers of it, or of one with the same two or more atoms other than H, and steeply beyond the densest, which a small cell can make too sharp for a large ligand. Any other, and NH3, is raised by the layer's spreading pressure times its van der Waals footprint, and if it's volatile by at most its binding. Any attraction in DFT's layers is left out, unless single atoms gather into islands. A gas with a calculated vapour pressure counts as volatile above 1e-4 Pa, a sharp switch that can itself start or stop the growth. Only this cycle's own layers lend their curves, so another cycle on this face may crowd the same fragment differently. A molecule that may lie on top of the layer takes almost no room, so one that evaporates slowly can pile up past a layer. A metal complex's saddle is raised as its reactants are, and any other by the mean of its two sides. There are no hydrogen bonds between unlike species, so NH3 and H2O are hindered too much. In 5678 of our rev-vdW-DF2 calculations of a fragment or a saddle in a layer of another, made after this rule was chosen, the mean rise was 0.52 eV, and 0.80 eV by this rule, whose mean error was 0.50 eV (77% of the rises' mean size). 40% of those layers were of O, CO, Cl or F, and 75% on pure metals. A full layer can jam, since a step's products need their whole size in it, which can give a false lack of growth. Growth can be very sensitive to those sizes: making one residue 7% smaller cut one cycle's a hundredfold, and giving fragments that differ only in H their own sizes, in place of one, moved some onsets by over 200 K, in several functionals alike. The model also assumes that H crowds only H, that bare metal atoms crowd only each other, that a co-reactant's own O, N, halogen, Si, B, Al or Zn species crowd only each other (but for O beside a halide or oxide precursor), and that all the rest crowd each other. In DFT's layers those groups do crowd each other. The assumption stands in for a real layer's defects and for reactions on top of it, so the groups' amounts can add up to more than a real face holds. One further run has a single group."}, "checks_against_measurements": ["This model missed our pass mark against published processes (70% of each outcome right, and temperatures within 50 K, better than guessing their median and 75% in order). So did an earlier version, whose cases guided its changes. It ran at its own doses, on flat faces, and is fitted to no case, but wasn't built blind to any. Growth counted, self-limited or not, at any temperature that the paper tried, unless one foreign solid stayed favoured. The figures are rev-vdW-DF2's. Its new cases are too few for a pass. Of 6 processes that grew the metal, it grew it in 3, but all of those are just old cases with one more dose. In 6 that grew an oxide or a nitride, it grew no metal, but nothing else either. For 7 precursors, its temperatures of decomposition were a mean 219 K from the published ones (42% of the absolute temperature; +162 K with its sign), or 120 K (23%; +40 K) if their carbon can become graphite, against 85 K for guessing their median. Many of the published ones are only upper bounds, and one is disputed. On the old cases, which are no test of the changes, it grew the metal in 19 of the 24 that did (RPBE in 4, and rev-vdW-DF2 in 2 if every adsorbate crowds every other), and wrongly in 3 of the 11 that didn't. It was off by 78 K (16%; +58 K) in 18 lowest reported temperatures of growth, against 47 K for guessing, and by 267 K (50%; +255 K) in 8 of decomposition, or 126 K (24%; +37 K) with graphite, against 86 K. Temperatures outside 50 to 650 °C count as those ends, and without graphite 9 of the 15 precursors didn't decompose below 650 °C. Most of the processes that grew the metal burn the ligands of Ru, Rh or Ir, and none confirms the model's growth from a chloride, or of a silicide or an aluminide.", "The model also missed our pass mark on published processes for Co, Cu, Ni, Pt, W and four nitrides, with no silicide or aluminide among them. They were listed beforehand, but the model was then changed after runs on closely related cycles, and a few weren't calculated. In rev-vdW-DF2 it grew the metal in 13 of 15 that did (7 if every adsorbate crowds every other, and 4 in RPBE), though two of those were only a Cu precursor's own decomposition. The count stayed at 13 until more of nitrogen's steps were added, which made it 14, but that came after these results had been seen, so the gain is no test. It grew the metal in just 2 of 12 more that had been set aside as poorer tests. It grew a conducting nitride in 2 of 10 that did, and only from 450 °C. Of 28 that gave an oxide, another nitride or nothing, it wrongly grew the conductor in 11 (4 with that crowding), and nothing in 14. With O₂ or O₃ as the only co-reactant, all 12 processes of Co, Cu, Ni and W really gave oxides, but it gave the metal in 7. It was off by a mean 122 K (23% of the absolute temperature; +89 K with its sign) in 11 lowest reported temperatures of growth, most of all on the nitrides, against 79 K for guessing their median. In 11 temperatures of decomposition, many only bounds and none on Cu or Ni, it was off by 264 K (51%; +264 K), or 135 K (26%; +84 K) with graphite, against 66 K. Those figures count as 650 °C the 2 that didn't grow below that, and the 7 that didn't decompose (1 with graphite).", "Against the tabulated enthalpies of 26 whole reactions of 12 precursors (halides, carbonyls and RuO₄), for each molecule of precursor, the mean absolute error was 1.57 eV (47% of the mean size) in rev-vdW-DF2, 1.59 (47%) in r²SCAN+rVV10, 1.94 (57%) in optB88-vdW and 1.76 (52%) in RPBE. Every one was too far uphill in every method, so the methods' spread doesn't show this error. VASP repeated three of them in all but RPBE, and was a further 0.05 to 0.36 eV uphill (2% to 13% of the error). In rev-vdW-DF2, 93 differences between them of over 0.3 eV (5.1 on average) were 15% off, and 95% had the right sign. So rev-vdW-DF2 missed our pass mark (0.5 eV and 15%). For 3 that burn two precursors' ligands, the mean absolute error was 5.53 eV (8.9% of the mean size) in rev-vdW-DF2, 4.46 (7.1%) in r²SCAN+rVV10, 5.67 (9.1%) in optB88-vdW and 4.88 (7.8%) in RPBE. So rev-vdW-DF2 missed our pass mark (the same).", "Against 15 barriers of small molecules on Ru, Rh, Ir and NiAl, derived from measurements (three are those of functionals that match molecular beams, one of them RPBE), the mean absolute error was 0.41 eV (46% of the mean size) in rev-vdW-DF2, 0.50 (55%) in r²SCAN+rVV10, 0.35 (39%) in optB88-vdW and 0.16 (18%) in RPBE. On average rev-vdW-DF2 put the 7 from the gas 0.56 eV (77%) too low, the 5 splittings on the surface 0.29 eV (31%) too low and the 3 recombinations 0.28 eV (22%) too high. In rev-vdW-DF2, 29 differences between them of over 0.2 eV (0.87 on average) were 58% off, and 86% had the right sign. So rev-vdW-DF2 missed our pass mark (0.2 eV and 25%, with differences under 50% off and 85% right in sign). RPBE met it. Trends between faces are barely tested. No measured case had a halogen, a precursor or a large ligand, or was on Mo or a silicide.", "Against 9 binding energies of H, O and small molecules on Ru, Rh and Ir, derived from measurements, the mean absolute error was 0.33 eV (29% of the mean size) in rev-vdW-DF2, 0.49 (43%) in r²SCAN+rVV10, 0.33 (29%) in optB88-vdW and 0.29 (25%) in RPBE. In rev-vdW-DF2, all of them were too strong. RPBE's error is mostly that of NH₃ and two alkanes, which it binds too weakly or not at all. In rev-vdW-DF2, 7 differences between them of over 0.2 eV (0.61 on average) were 25% off, and 100% had the right sign. So rev-vdW-DF2 missed our pass mark (0.2 eV and 25%, with differences under 50% off and 85% right in sign). Trends between faces are barely tested. No measured case had a halogen, a precursor or a large ligand, or was on Mo or a compound."], "this_network": {"fragments": 51, "steps": {"with a saddle": 89, "with no saddle on their lowest proposed path": 11, "with an estimated top": 8, "dropped, since a fragment of theirs falls apart by itself": 1, "left out for want of a value": 4}, "layers": 7, "left_out": ["Ti(NH2)I4* + H* → Ti(NH2)I3* + HI*", "Ti(NH3)I3* → Ti(NH2)(HI)I2*", "Ti(NH2)I2* → Ti(HI)(NH)I*", "Ti(NH2)I* → Ti(HI)(NH)*"]}, "how_steps_are_given": "Each functional's list is the reaction energy and the barrier (electronic, in eV), and log10 of the rate constant per second at 200, 300 and 400 °C. All are for the bare face, and count from reactants that lie apart, so crowding changes them. A rate is the constant times each reactant's coverage, and a landing's is for one site at its dose's pressure. The bonds and the prefactor are rev-vdW-DF2's, and the prefactor goes with the electronic barrier at 300 °C. The lists of fastest steps rank only scissions, chosen transfers and desorption, and not additions or most other reverse steps, which may be faster.", "cycle": {"simulation": "rev-vdW-DF2's at 400 °C", "outcome": "no growth of TiN", "route": "A closed route for one unit of film, which doesn't run at any useful rate. It's pieced together from the commonest steps in any of that simulation's cycles, with a preference for taking up a co-reactant and for ordinary by-products.", "net": {"reaction": "TiI4(g) + 1/2 H2(g) + NH3(g) → TiN(s) + 4 HI(g)", "electronic energy, and free energy at 200, 300 and 400 °C with each gas at 1 bar, in eV": {"rev-vdW-DF2": [1.51, 0.28, 0.11, -0.06], "r²SCAN+rVV10": [1.69, 0.46, 0.29, 0.12], "optB88-vdW": [1.65, 0.42, 0.25, 0.08], "RPBE": [2.14, 0.91, 0.74, 0.56]}, "agreement": "The functionals agree on the sign at 300 °C, where they differ by up to 0.63 eV, or 181% of its mean size."}, "doses": [{"dose": "TiI4", "sum": "TiI4(g) → TiI3* + I*", "steps": [{"step": "TiI4(g) → TiI4*", "rev-vdW-DF2": [-1.92, 0.0, 3.5, 3.5, 3.5], "r²SCAN+rVV10": [-2.62, 0.0, 3.5, 3.5, 3.5], "optB88-vdW": [-2.16, 0.0, 3.5, 3.5, 3.5], "RPBE": [-0.71, 0.0, 3.5, 3.5, 3.5]}, {"step": "TiI4* → TiI3* + I*", "note": "Its top is the highest of several saddles.", "rev-vdW-DF2": [-1.39, 0.03, 11.7, 11.8, 11.8], "r²SCAN+rVV10": [-1.43, 0.03, 11.7, 11.8, 11.8], "optB88-vdW": [-1.34, 0.04, 11.6, 11.7, 11.7], "RPBE": [-0.9, 0.19, 10.0, 10.3, 10.6], "bonds_at_the_saddle": "Ti–I 2.71 Å", "log10_prefactor": 12.0}]}, {"dose": "H2", "sum": "1/2 H2(g) + I* → HI(g)", "steps": [{"step": "H2(g) → H2*", "times": "1/2", "rev-vdW-DF2": [-0.12, 0.0, 5.6, 5.6, 5.6], "r²SCAN+rVV10": [-0.17, 0.0, 5.8, 5.7, 5.7], "optB88-vdW": [-0.13, 0.0, 5.7, 5.7, 5.7], "RPBE": [0.07, 0.07, 3.5, 3.9, 4.2]}, {"step": "H2* → 2 H*", "times": "1/2", "rev-vdW-DF2": [0.61, 0.89, 2.6, 4.2, 5.2], "r²SCAN+rVV10": [0.36, 0.85, 3.1, 4.5, 5.5], "optB88-vdW": [0.51, 0.94, 2.0, 3.7, 4.8], "RPBE": [0.54, 0.94, 2.1, 3.7, 4.8], "bonds_at_the_saddle": "H–H 1.19 Å", "log10_prefactor": 11.9}, {"step": "H* + I* → HI*", "rev-vdW-DF2": [1.23, 1.26, 0.3, 2.7, 4.5], "r²SCAN+rVV10": [1.61, 1.64, -3.7, -0.6, 1.6], "optB88-vdW": [1.35, 1.38, -1.0, 1.7, 3.6], "RPBE": [1.29, 1.33, -0.3, 2.2, 4.0], "bonds_at_the_saddle": "I–H 1.65 Å", "log10_prefactor": 13.8}, {"step": "HI* → HI(g)", "rev-vdW-DF2": [0.37, 0.37, 11.2, 11.7, 12.1], "r²SCAN+rVV10": [0.43, 0.43, 10.5, 11.1, 11.6], "optB88-vdW": [0.43, 0.43, 10.5, 11.2, 11.6], "RPBE": [-0.07, 0.0, 13.0, 13.1, 13.1], "log10_prefactor": 15.0}]}, {"dose": "NH3", "sum": "TiI3* + NH3(g) → TiN(s) + 3 HI(g)", "steps": [{"step": "NH3(g) → NH3*", "rev-vdW-DF2": [-0.86, 0.0, 5.3, 5.2, 5.2], "r²SCAN+rVV10": [-0.93, 0.0, 5.3, 5.2, 5.2], "optB88-vdW": [-0.89, 0.0, 5.3, 5.2, 5.2], "RPBE": [-0.37, 0.0, 5.3, 5.2, 5.2]}, {"step": "NH3* → NH2* + H*", "rev-vdW-DF2": [0.78, 1.06, 2.4, 4.1, 5.2], "r²SCAN+rVV10": [0.55, 1.03, 2.7, 4.3, 5.4], "optB88-vdW": [0.64, 1.08, 2.1, 3.8, 5.0], "RPBE": [0.67, 1.1, 1.9, 3.7, 4.9], "bonds_at_the_saddle": "N–H 1.51 Å", "log10_prefactor": 13.3}, {"step": "TiI3* + NH2* → Ti(NH2)I3*", "rev-vdW-DF2": [-1.54, 0.13, 10.6, 10.9, 11.0], "r²SCAN+rVV10": [-1.45, 0.18, 10.1, 10.4, 10.7], "optB88-vdW": [-1.5, 0.14, 10.5, 10.8, 11.0], "RPBE": [-1.24, 0.3, 8.8, 9.4, 9.8], "bonds_at_the_saddle": "Ti–N 4.12 Å", "log10_prefactor": 12.0}, {"step": "Ti(NH2)I3* → Ti(NH)I3* + H*", "rev-vdW-DF2": [0.73, 1.27, 0.9, 3.0, 4.5], "r²SCAN+rVV10": [0.58, 1.32, 0.4, 2.6, 4.2], "optB88-vdW": [0.63, 1.34, 0.2, 2.4, 4.0], "RPBE": [0.67, 1.36, 0.0, 2.3, 3.9], "bonds_at_the_saddle": "N–H 1.39 Å", "log10_prefactor": 14.2}, {"step": "Ti(NH)I3* → Ti(NH)I2* + I*", "rev-vdW-DF2": [0.35, 0.45, 7.8, 8.7, 9.3], "r²SCAN+rVV10": [0.32, 0.47, 7.6, 8.5, 9.1], "optB88-vdW": [0.32, 0.43, 8.1, 8.9, 9.4], "RPBE": [0.03, 0.37, 8.7, 9.4, 9.9], "bonds_at_the_saddle": "Ti–I 4.25 Å", "log10_prefactor": 12.7}, {"step": "Ti(NH)I2* → TiNI2* + H*", "rev-vdW-DF2": [0.75, 1.23, 0.5, 2.5, 4.0], "r²SCAN+rVV10": [0.59, 1.25, 0.2, 2.3, 3.8], "optB88-vdW": [0.65, 1.29, -0.2, 2.0, 3.5], "RPBE": [0.7, 1.31, -0.5, 1.8, 3.4], "bonds_at_the_saddle": "N–H 1.36 Å", "log10_prefactor": 13.3}, {"step": "TiNI2* → TiNI* + I*", "rev-vdW-DF2": [1.02, 1.31, -1.4, 1.0, 2.7], "r²SCAN+rVV10": [0.86, 1.29, -1.2, 1.2, 2.9], "optB88-vdW": [0.97, 1.29, -1.2, 1.2, 2.9], "RPBE": [0.82, 1.34, -1.7, 0.8, 2.5], "bonds_at_the_saddle": "Ti–I 4.55 Å", "log10_prefactor": 12.5}, {"step": "TiNI* → TiN* + I*", "note": "Its lowest proposed path had no saddle. Any further barrier is the height of a pose on that path over the lowest one.", "rev-vdW-DF2": [0.95, 1.03, 2.2, 4.2, 5.6], "r²SCAN+rVV10": [1.12, 1.23, 0.0, 2.4, 4.1], "optB88-vdW": [0.94, 1.02, 2.3, 4.2, 5.6], "RPBE": [0.99, 1.13, 1.1, 3.3, 4.8], "log10_prefactor": 13.2}, {"step": "TiN* → TiN(s), as at a kink, with no saddle by assumption", "reaction_energy_eV": {"rev-vdW-DF2": -4.02, "r²SCAN+rVV10": -4.18, "optB88-vdW": -3.94, "RPBE": -3.71}}, {"step": "H* + I* → HI*", "times": "3", "values": "as above"}, {"step": "HI* → HI(g)", "times": "3", "values": "as above"}]}]}, "competing_reactions": {"fastest_steps_of_each_reactant_and_ligand": {"TiI4*": [{"step": "TiI4* → TiI3* + I*", "values": "as above"}, {"step": "TiI4* + H* → TiI3* + HI*", "note": "Its top is the highest of several saddles.", "rev-vdW-DF2": [-0.15, 0.31, 7.5, 8.3, 8.8], "r²SCAN+rVV10": [0.19, 0.43, 6.2, 7.2, 7.9], "optB88-vdW": [0.01, 0.42, 6.3, 7.3, 7.9], "RPBE": [0.39, 0.54, 5.0, 6.2, 7.0], "bonds_at_the_saddle": "Ti–I 2.69 Å, I–H 2.85 Å", "log10_prefactor": 11.0}, {"step": "TiI4* → TiI4(g)", "rev-vdW-DF2": [1.92, 1.92, -2.7, 0.7, 3.0], "r²SCAN+rVV10": [2.62, 2.62, -10.1, -5.4, -2.2], "optB88-vdW": [2.16, 2.16, -5.3, -1.4, 1.2], "RPBE": [0.71, 0.71, 10.3, 11.4, 12.2], "log10_prefactor": 17.6}], "H2*": [{"step": "H2* → H2(g)", "rev-vdW-DF2": [0.12, 0.12, 13.0, 13.1, 13.1], "r²SCAN+rVV10": [0.17, 0.17, 12.6, 12.7, 12.8], "optB88-vdW": [0.13, 0.13, 13.0, 13.1, 13.1], "RPBE": [-0.07, 0.0, 13.0, 13.1, 13.1], "log10_prefactor": 14.1}, {"step": "H2* → 2 H*", "values": "as above"}, {"step": "H2* + I* → HI* + H*", "note": "Its lowest proposed path only rose, with no saddle, so the barrier is a lower bound for that path.", "rev-vdW-DF2": [1.85, 1.85, -6.4, -3.1, -0.9], "r²SCAN+rVV10": [1.97, 1.97, -7.7, -4.2, -1.8], "optB88-vdW": [1.86, 1.86, -6.5, -3.3, -1.0], "RPBE": [1.84, 1.84, -6.6, -3.3, -1.0], "log10_prefactor": 13.1}], "NH3*": [{"step": "NH3* + NH* → 2 NH2*", "rev-vdW-DF2": [-0.42, 0.0, 13.0, 13.1, 13.1], "r²SCAN+rVV10": [-0.51, 0.0, 13.0, 13.1, 13.1], "optB88-vdW": [-0.43, 0.0, 13.0, 13.1, 13.1], "RPBE": [-0.42, 0.04, 12.9, 12.7, 12.5], "bonds_at_the_saddle": "N–H 1.29 Å, N–H 1.34 Å", "log10_prefactor": 13.1}, {"step": "NH3* + N* → NH2* + NH*", "rev-vdW-DF2": [-0.68, 0.15, 11.6, 11.6, 11.6], "r²SCAN+rVV10": [-0.97, 0.11, 12.0, 12.0, 11.9], "optB88-vdW": [-0.91, 0.16, 11.4, 11.5, 11.5], "RPBE": [-1.06, 0.24, 10.6, 10.8, 11.0], "bonds_at_the_saddle": "N–H 1.23 Å, N–H 1.40 Å", "log10_prefactor": 12.9}, {"step": "NH3* → NH3(g)", "rev-vdW-DF2": [0.86, 0.86, 7.0, 8.4, 9.3], "r²SCAN+rVV10": [0.93, 0.93, 6.2, 7.7, 8.8], "optB88-vdW": [0.89, 0.89, 6.7, 8.1, 9.1], "RPBE": [0.37, 0.37, 12.2, 12.7, 13.0], "log10_prefactor": 15.9}, {"step": "NH3* → NH2* + H*", "values": "as above"}]}, "the_precursor_alone": {"about": "One dose and purge of the precursor on the clean face at 400 °C, in rev-vdW-DF2's simulation.", "gases_given_off_less_taken_up_per_nm2": {"TiI4(g)": -1.7, "TiI3(g)": 0.7, "I2(g)": 0.0076}, "left_on_each_nm2": {"I*": 1.6, "TiI3*": 0.96}, "one_of_its_routes": "TiI4(g) → TiI3* + I*", "steps": [{"step": "TiI4(g) → TiI4*", "values": "as above"}, {"step": "TiI4* → TiI3* + I*", "values": "as above"}]}, "by_thermodynamics": {"about": "Each reactant's most favourable overall reaction by itself or with the film, whatever its rate, among the calculated solids and this network's gases, by rev-vdW-DF2's free energy at 300 °C.", "TiI4": "none", "H2": "none", "NH3": {"reaction": "NH3(g) → 3/2 H2(g) + 1/2 N2(g)", "electronic energy, and free energy at 200, 300 and 400 °C with each gas at 1 bar, in eV": {"rev-vdW-DF2": [0.84, -0.01, -0.12, -0.24], "r²SCAN+rVV10": [0.99, 0.14, 0.03, -0.09], "optB88-vdW": [0.77, -0.08, -0.19, -0.31], "RPBE": [0.8, -0.05, -0.16, -0.28]}, "agreement": "The functionals disagree on the sign at 300 °C, where they differ by up to 0.22 eV, or 176% of its mean size."}}, "decomposition_in_the_gas": {"method": "Single points in Gaussian bases in our DFT code, on PBE0-D3(BJ) structures, for the single steps that a search with the learned potential OrbMol-v2 found likeliest. Saddles have transition-state theory's rates, and bonds that break without one a ceiling, from rejoining at every collision. The rates are for 10 Pa of the vapour in 100 Pa of N2, and are forward ones alone, so less is lost where the products rejoin. Surfaces, chains and routes of several steps aren't counted, and can be far faster. Against 5 measured rates of silanes' and aluminium alkyls' eliminations at high pressure, the rates were off by a mean factor of 18.1 in ωB97M-V, 19.8 in PBE0-D3(BJ) and 86.0 in r²SCAN-D4. As free-energy barriers, in ωB97M-V, 8 differences between them of over 0.2 eV (0.68 on average) were 29% off, and 100% had the right sign. So ωB97M-V missed our pass mark (tenfold, with differences under 50% off and 85% right in sign). No transition metal's rate was checked, nor the slowing at low pressure. These rates aren't in the simulation.", "TiI4": {"fastest_at_400_°C": "TiI4 → TiI3 + I", "doubts": ["Some of these results are doubtful; see the notes after them."], "log10 of a ceiling on the calculated channels' forward rate per second at 200, 300 and 400 °C": {"ωB97M-V": [-5.8, -2.7, -0.6], "PBE0-D3(BJ)": [-9.5, -5.7, -3.1], "r²SCAN-D4": [-12.3, -7.9, -4.9], "ωB97M(2)": [-12.8, -8.3, -5.2], "CCSD(T)": [-11.4, -7.2, -4.3]}, "notes_on_the_results": {"doubts": ["ωB97M-V's energy of TiI4 → TiI3 + I is 59 kJ/mol below CCSD(T)'s 280 (both electronic), so the main value is unsure."]}}, "H2": {"fastest_at_400_°C": "H2 → 2 H", "log10 of a ceiling on the calculated channels' forward rate per second at 200, 300 and 400 °C": {"ωB97M-V": [-39.8, -31.6, -25.8], "PBE0-D3(BJ)": [-38.0, -30.1, -24.5], "r²SCAN-D4": [-39.4, -31.3, -25.6], "ωB97M(2)": [-39.8, -31.6, -25.8], "CCSD(T)": [-40.2, -31.9, -26.1]}}, "NH3": {"fastest_at_400_°C": "NH3 → NH2 + H", "log10 of a ceiling on the calculated channels' forward rate per second at 200, 300 and 400 °C": {"ωB97M-V": [-38.2, -29.6, -23.6], "PBE0-D3(BJ)": [-36.8, -28.6, -22.7], "r²SCAN-D4": [-36.3, -28.1, -22.3], "ωB97M(2)": [-38.4, -29.8, -23.8], "CCSD(T)": [-37.9, -29.4, -23.5]}}}}, "simulated_growth": {"about": "Simulated every 25 °C. Growth is the metal's atoms a nm² in the last cycle, and counts from 0.15. It's unlimited, as in chemical vapour deposition, if it's over 30 or if a dose of the precursor by itself still deposits over a quarter as much after 200 to 1,900 s of it, on the shared steps, which lack any traps or routes that this cycle's add. That deposit may then still be changing, by tenfold or more. What one reactant deposits otherwise is named at about that share, and etching is a net loss of the metal. Such rates assume an endless supply of gas. Self-limited growth needn't be saturated, since the cycle may clear the residues that stop a reactant by itself. A window is where growth is self-limited, the metal's share of the deposit is within 9 at.% of the film's, the precursor doesn't go on depositing with its residues, and no foreign solid is named. One is named only if it's favoured at the end of every dose (in unlimited growth, of the precursor's), among the elements and the incomplete set of compounds, nearly all binary, that were calculated. The face also has to hold over one atom a nm² of each of its foreign elements, even if only in whole ligands, so a solid may be favoured within a window too. Of several, the one that gains most for each of its atoms is named, though another may be more stable. All four functionals put every checked deposition from a halide, a carbonyl or RuO4 too far uphill, by about half of its enthalpy's mean size, so a lack of growth, or etching, may be false even where they agree.", "doubt": "On a nitride the model has only some of the states through which a real cycle may run, and the metal has to lose its halogens and organic ligands before it joins the film. That can decide the outcome, so a lack of growth may be false. Whether the film grows up to 400 °C in rev-vdW-DF2 is reversed if a metal atom can join or leave the film with one halogen, as at a kink.", "rev-vdW-DF2": {"outcomes": {"50 to 650 °C": "no growth of TiN"}, "°C": [100, 150, 200, 250, 300, 350, 400], "Ti in a cycle": [0, 0, 0, 0, 0, 0, 0.038], "N in a cycle": [0, 0, 0, 0, 0, 0, 0.038], "Ti from the precursor alone": [0, 0, 0, 0, 0, 0, 0], "at_400_°C_where_the_cycles_give_no_growth": {"left_on_each_nm2": {"TiNI3*": 0.88, "I*": 0.54, "Ti(NH)I3*": 0.39, "TiNI2*": 0.22}, "most_limiting_step": "TiNI* → TiN* + I*, in the dose and purge of NH3. Its barrier on the bare face is 1.03 eV. Made ten times faster both ways, it raises the growth a few cycles later from 0.038 to 0.12, the most of 16 tried that pile up no residue. Over the last 20 of 200 more cycles the mean growth is 0.12 with that haste, and 0.038 without."}}, "r²SCAN+rVV10": {"outcomes": {"50 to 650 °C": "no growth of TiN"}, "°C": [100, 150, 200, 250, 300, 350, 400], "Ti in a cycle": [0, 0, 0, 0, 0, 0, 0], "N in a cycle": [0, 0, 0, 0, 0, 0, 0], "Ti from the precursor alone": [0, 0, 0, 0, 0, 0, 0], "at_400_°C_where_the_cycles_give_no_growth": {"left_on_each_nm2": {"I*": 1.4, "TiNI3*": 1.3}, "most_limiting_step": "The face is still slowly filling with I, of which the doses remove less than they bring."}}, "optB88-vdW": {"outcomes": {"50 to 650 °C": "no growth of TiN"}, "°C": [100, 150, 200, 250, 300, 350, 400], "Ti in a cycle": [0, 0, 0, 0, 0, 0, 0], "N in a cycle": [0, 0, 0, 0, 0, 0, 0], "Ti from the precursor alone": [0, 0, 0, 0, 0, 0, 0], "at_400_°C_where_the_cycles_give_no_growth": {"left_on_each_nm2": {"I*": 1.5, "TiNI3*": 0.84, "TiNI2*": 0.061}, "most_limiting_step": "TiNI* → TiN* + I*, in the dose and purge of NH3. Its barrier on the bare face is 1.02 eV. Made ten times faster both ways, it raises the growth a few cycles later from 0.0027 to 0.013, the most of 18 tried that pile up no residue. Over the last 20 of 200 more cycles the mean growth is 0.012 with that haste, and 0.0027 without."}}, "RPBE": {"outcomes": {"50 to 650 °C": "no growth of TiN"}, "°C": [100, 150, 200, 250, 300, 350, 400], "Ti in a cycle": [0, 0, 0, 0, 0, 0, 0], "N in a cycle": [0, 0, 0, 0, 0, 0, 0], "Ti from the precursor alone": [0, 0, 0, 0, 0, 0, 0], "at_400_°C_where_the_cycles_give_no_growth": {"left_on_each_nm2": {"I*": 1.7}, "most_limiting_step": "I* → I(g), in the dose and purge of TiI4. Its barrier on the bare face is 2.56 eV. Made ten times faster both ways, it raises the growth a few cycles later from 6.1e-05 to 0.00011, the most of 20 tried that pile up no residue. Over the last 20 of 200 more cycles the mean growth is 0.00011 with that haste, and 6.1e-05 without."}}, "rev-vdW-DF2, if every adsorbate crowds every other": {"50 to 650 °C": "no growth of TiN"}, "rev-vdW-DF2, if a metal atom can join or leave the film with one halogen, as at a kink": {"50 to 325 °C": "no growth of TiN", "350 to 425 °C": "self-limited growth", "450 to 650 °C": "no growth of TiN"}}, "one_simulated_cycle": {"about": "Cycle 30 of rev-vdW-DF2's simulation at 400 °C, on each nm². Only the largest amounts are given.", "doses": [{"dose": "TiI4", "gases_given_off_less_taken_up": {"TiI4(g)": -0.76, "TiI3(g)": 0.72, "HI(g)": 0.21, "I2(g)": 0.0075}, "left_after_its_purge": {"TiNI3*": 1.3, "I*": 0.9, "Ti(NH)I3*": 0.18}, "change_in_solids": {}}, {"dose": "H2", "gases_given_off_less_taken_up": {"H2(g)": -0.48, "HI(g)": 0.45, "TiI4(g)": 0.0053}, "left_after_its_purge": {"Ti(NH)I3*": 0.68, "TiNI3*": 0.66, "I*": 0.56, "TiNI2*": 0.14}, "change_in_solids": {}}, {"dose": "NH3", "gases_given_off_less_taken_up": {"HI(g)": 0.2, "H2(g)": 0.13, "NH3(g)": -0.051, "N2(g)": 0.0063}, "left_after_its_purge": {"TiNI3*": 0.88, "I*": 0.54, "Ti(NH)I3*": 0.39, "TiNI2*": 0.22}, "change_in_solids": {"TiN(s)": 0.032}}]}, "simulated_window_up_to_400_°C": {"rev-vdW-DF2": "none", "r²SCAN+rVV10": "none", "optB88-vdW": "none", "RPBE": "none", "agreement": "No functional has one.", "rev-vdW-DF2, if every adsorbate crowds every other": "none", "rev-vdW-DF2, if the steps whose tops weren't found have no barrier": "none", "rev-vdW-DF2, if a metal atom can join or leave the film with one halogen, as at a kink": "350 to 400 °C"}}